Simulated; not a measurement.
{"formula": "Ca4As2N", "space_group": "I4/mmm", "property": "orbital make-up of the electronic states", "method": {"name": "r²SCAN, with Löwdin's projections of the states", "program": "our DFT code", "known_error": "In our tests on 61 crystals, our DFT code and VASP agreed within 0.05 eV on a centre and 1 point on a share nine times in ten, but another choice of orbitals often changes a share by 10 to 60% of itself, and typically moves a centre by 0.1 eV, or by 0.3 for an early metal's d and 0.7 for a metal's p."}, "notes": ["Our DFT code projects the states on free atoms' orbitals, made orthogonal by Löwdin's method, and our own script averages over energy, so counts and shares are approximate.", "A shell's centre is the mean energy of the middle 80% of its filled states, over all its element's atoms, and its marks are the means around their 10% and 90% points. Its count includes its share of the bonds, so a formally empty shell has one too.", "What a shell has below the lowest energy that is counted, as in the 2s bands of N, O and F, is left out, so its count can be short.", "Energies are from the Fermi level, and states are counted down to −12 eV, or −17 for As 4s. A shell may have gaps between its marks, so its centre is a mean and needn't be a level. Weight in a distant band can pull a mark far out, and the centre too.", "Densities of states are of both spins, and are converged to about 5%, except beside narrow peaks and in dips. Those at the Fermi level are averaged over about 0.1 eV, so beside a steep edge they take in its tail.", "The rest of the states lies in shells that aren't named, such as most elements' outer s, or in no orbital, as between the atoms. Most metals' empty p shells aren't projected on, so their neighbours' counts and shares take in part of that weight.", "The empty d shell of Ca is projected on for the shares, and not for the counts.", "The d shell of Ca is wide enough to take in part of the neighbours' states, so its weight at the Fermi level can be too high."], "values": {"filled_shells": {"As 4s": {"electrons_per_atom": 1.8, "centre_eV": -9.15, "lower_mark_eV": -9.3, "upper_mark_eV": -9.0}, "As 4p": {"electrons_per_atom": 4.8, "centre_eV": -0.96, "lower_mark_eV": -2.1, "upper_mark_eV": -0.3}, "N 2p": {"electrons_per_atom": 4.8, "centre_eV": -1.19, "lower_mark_eV": -2.2, "upper_mark_eV": -0.4}}, "states_at_the_fermi_level_per_eV_per_atom": 0.43, "mean_states_per_eV_per_atom_in_ranges_from_the_fermi_level": {"−1.5 to 0 eV": 1.13, "−0.3 to 0 eV": 0.67, "0 to 0.3 eV": 0.31, "0 to 1.5 eV": 0.095}, "shares_at_the_fermi_level_percent": {"As 4p": 57, "N 2p": 23, "Ca 3d": 17, "the rest": 3}, "states_at_the_fermi_level_per_eV_per_atom_of_its_element": {"Ca 3d": 0.13, "As 4s": 0.004, "As 4p": 0.86, "N 2p": 0.69}}, "structure": {"cell": {"a": 4.631, "c": 15.194}, "sites": [["Ca", "4c", 0, 0.5, 0], ["Ca", "4e", 0, 0, 0.1661], ["As", "4e", 0, 0, 0.3622], ["N", "2a", 0, 0, 0]], "relaxed_in": "r²SCAN", "starting_structure": "a calculated one from the Alexandria database"}, "ground_state": {"method": "r²SCAN", "program": "our DFT code", "energy_above_hull_meV_per_atom": 59, "magnetic_order": "none"}, "notes_on_the_results": {"notes": ["Within 1.5 eV of the Fermi level the density of states, per eV and atom and averaged over about 0.1 eV, is highest (2.26) at −0.70 eV. It stays above half of that from −0.97 to −0.38 eV. Within 1.5 eV of the Fermi level it is lowest (0.000) at +1.40 eV."]}, "run_times": {"this_property": ["Our DFT code, r²SCAN single point with density of states, 2 runs (7 atoms, 8×8×8 k-mesh, 15×15×15 k-mesh for the density of states): 15 to 18 s each on 16 vCPUs (AMD EPYC).", "Of these, the runs added for the analysis of the shells (methods run: r²SCAN) used 4.0 vCPU-minutes.", "Of these, the runs added for the analysis of the Fermi level (methods run: r²SCAN) used 4.8 vCPU-minutes.", "A calculation may also rest on runs that weren't added for it."]}}